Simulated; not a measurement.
{"formula": "Ti3C2N", "space_group": "Immm", "property": "Bader charges", "method": {"name": "r²SCAN, with Bader's analysis of the density", "program": "our DFT code", "known_error": "In our tests on over 100 crystals, our DFT code's and VASP's mean charges of an element differed by 0.01 e in the median, and by about 0.3 e at most, in perchlorates, where our DFT code's match a calculation with all the electrons."}, "notes": ["A Bader charge is not an oxidation state: in a salt it's usually smaller, and in an alloy it also counts how the atoms share the space.", "Our own script averages the atoms' charges, and gives any maximum of the density on a bond between two like atoms of a non-metal or metalloid to those atoms.", "Electrons between the atoms, as in an electride, count as an atom's unless the density has a maximum there."], "values": {"mean_charges_e": {"Ti": 1.83, "C": -1.87, "N": -1.75}, "mean_basin_volumes_Å3": {"Ti": 7.7, "C": 12.4, "N": 11.5}}, "structure": {"cell": {"a": 3.035, "b": 4.291, "c": 9.117}, "sites": [["Ti", "2a", 0, 0, 0], ["Ti", "4i", 0, 0, 0.3326], ["C", "4j", 0.5, 0, 0.1672], ["N", "2d", 0.5, 0, 0.5]], "relaxed_in": "r²SCAN", "starting_structure": "a calculated one from the Alexandria database"}, "ground_state": {"method": "r²SCAN", "program": "our DFT code", "energy_above_hull_meV_per_atom": 0, "magnetic_order": "none"}, "run_times": {"this_property": ["Our DFT code, r²SCAN single point with Bader charges (6 atoms, 1,536 k-points): 16 s on 4 vCPUs (AMD EPYC)."]}}